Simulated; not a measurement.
{"formula": "MoSeS", "space_group": "R3m", "property": "point defect", "of": {"defect": "Nb on Mo's site"}, "method": {"name": "r²SCAN+rVV10 supercell at one k-point, searched from several starting structures in PBEsol, corrected for its size, and set against HSE06's band edges", "program": "VASP 6.6.1, with our DFT code for the band edges and the permittivity, and pydefect 0.10.1 for the correction", "known_error": "Twenty-four acceptors' levels were 0.26 eV from measured ones on average, and mostly too deep; formation energies were 0.5 eV off for Schottky and Frenkel pairs, nearly all in halides, and a like calculation of neutral oxygen vacancies was 0.8 eV off."}, "notes": ["Charges from +1 to −1 were calculated, in a supercell of 48 atoms whose images lie 9.8 Å apart. There, at one mean-value k-point, away from Γ, VASP relaxed eight defect structures with PBEsol, and then, with r²SCAN+rVV10, the best at each charge that the defect held. A relaxation stops, often at its first step in the second functional, once it is predicted to gain under 4 meV more in the first or 8 meV in the second, and that gain is counted. One that runs out of steps may have up to 50 meV left. The size correction (after Kumagai and Oba) uses a static permittivity of 6.6 to 16.0 by axis.", "Where Nb has a partly filled d or f shell, its levels are less sure, since r²SCAN misplaces such a shell.", "Only the nearest neighbours are listed, so longer bonds may be left out."], "caution": "Some of these results are doubtful; see the notes after them.", "values": {"host_band_gap_eV": 1.37, "stable_charges": [0, -1], "transition_levels": [{"charges": "0/-1", "above_valence_band_eV": 0.08, "below_conduction_band_eV": 1.29, "kind": "shallow acceptor"}], "formation_energy_with_fermi_level_at_valence_band_top_eV": {"0": 0.21, "-1": 0.28}, "formation_energy_with_fermi_level_in_mid_gap_eV": -0.4, "growth_for_these_energies": {"favours_the_defect": "most", "chemical_potentials_from_elements_at_0_K_eV": {"Nb": -2.68, "Mo": -1.92}, "in_equilibrium_with": ["the phases into which the crystal would decompose, in its place", "solid Mo₃Se₄S₂ from our own calculations", "solid Nb₃S₅ from the Materials Project", "solid NbSe₃ from the Materials Project"]}}, "structure": {"cell": {"a": 3.24, "c": 19.014}, "sites": [["Mo", "3a", 0, 0, 0], ["Se", "3a", 0, 0, 0.4223], ["S", "3a", 0, 0, 0.2534]], "relaxed_in": "r²SCAN+rVV10", "starting_structure": "a calculated one from the Open Quantum Materials Database"}, "ground_state": {"method": "r²SCAN+rVV10", "program": "our DFT code", "energy_above_hull_meV_per_atom": 7, "magnetic_order": "none"}, "notes_on_the_results": {"notes": ["Aligned by the mean electrostatic potential, HSE06's valence-band top lies 0.24 eV below r²SCAN+rVV10's, and its conduction-band bottom 0.19 eV above r²SCAN+rVV10's, whose gap is 0.94 eV with the supercell's settings. Unless it is said below, a deep level stays put while those edges move, so its depth changes by that edge's shift.", "The level (0/−1) is shallow: no deeper state of its hole was found by a search that began in PBEsol, and a hydrogen-like model with a calculated band mass of 0.82 free-electron masses binds it by roughly 0.078 eV.", "At a charge of −1, it has 3 S at 2.46 Å and 3 Se at 2.58 Å, where Mo had 3 S at 2.41 Å and 3 Se at 2.52 Å.", "These energies put the crystal 7 meV per atom above its competing phases of other formulas, which is within the functional's error, so it is taken as level with them, which narrows the chemical potentials' range or fixes them.", "With the Fermi level at the valence-band top, the formation energy is 1.01 eV at a charge of +1. By these runs that charge is never stable, and in a larger cell the defect may not keep it.", "With the Fermi level less than 1.08 eV below the conduction-band bottom its energy is below zero, so it would form until it had pushed the Fermi level back.", "The remaining notes are on the crystal's structure and ground state.", "At its size, the gap in r²SCAN+rVV10 is typically 20 to 40% too narrow, by our tests, and can be under half the real one."]}, "run_times": {"this_property": ["Our DFT code, r²SCAN single point, 2 runs (3 atoms): 4 s (196 k-points) and 4 s (722 k-points) on 4 vCPUs (AMD EPYC).", "Our DFT code, r²SCAN single point with band energies, 3 runs (3 atoms): from 3 s (196 k-points, bands at 37 k-points) to 7 s (432 k-points, bands at 4 k-points) on 4 vCPUs (AMD EPYC), summing to 15 s.", "Our DFT code, HSE06 single point with band energies (3 atoms, 432 k-points, bands at 3 k-points): 31 s on 16 vCPUs (AMD EPYC).", "Our DFT code, r²SCAN DFPT Γ-point phonons, permittivity and Born charges with their ground state (3 atoms, 338 k-points, further k-points of its own for the field's response): 37 s on 4 vCPUs (AMD EPYC).", "pydefect, finite-size charge corrections, 8 runs: 2 to 3 s each on 4 vCPUs (AMD EPYC), summing to 20 s.", "Its runs, timed or not, include those on the perfect crystal, and any on an element, but not those behind its hull of competing phases."]}}